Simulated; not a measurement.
{"material": "amorphous SiO₂/largely crystalline HfO₂ with an oxide layer of 75% Ce and 25% Ac", "family": "dipole layers between amorphous silica and largely crystalline hafnia", "design": {"dopant": "Ac", "codopant": "Ce", "share": 75}, "added_cations_1e14_per_cm2": {"Ac": 1.81, "Ce": 5.44}, "method": "Learned potentials made this structure. NEP89 quenched the two films, and PET-MAD relaxed them, and then, with every mass set to 25 u, melted the middle of the stack at 5000 K, held it at 3200 K for 4.5 ps, cooled it to 1400 K in 9 ps and then to 100 K, and relaxed it. r²SCAN at 500 eV (PAW, Γ point, dipole correction) then relaxed it for up to 12 steps, towards 0.12 eV/Å. Atoms tagged 0 stayed where the potentials put them, and those tagged 2 moved as one body. The undoped stacks' and crystalline oxides' values were calculated beforehand in the DFT code, with the same PAW files. A threshold shift is the vacuum step of a blank, which is the same stack with a layer of HfO₂, less this stack's.", "check_against_measurements": "This method missed its check: for six elements, differences between mean shifts were 0.32 V off, where 0.25 was allowed and predicting no change gives 0.44. That supports a large change's direction, and not its size. The other quantities are unchecked. No measured shift was compared for Ac. No measured shift was compared for Ce.", "limits": "There is no silicon channel, gate metal or fixed charge, and the layer was put at the interface by hand. The potentials have no explicit long-range electrostatics. PET-MAD's energies favour large dipoles more than r²SCAN's do, so it probably exaggerates differences between layers. The slab's free faces can set its gap. The melt's height is fixed by an assumed volume for each oxide, which the added thickness mostly repeats.", "note": "This is one small glass. Its step scatters from glass to glass by 0.6 to 1.2 V, depending on the layer, so only the mean of many is a prediction. A state's shares are as the DFT code divides it among the atoms, and another division would give other shares.", "zero_of_the_shifts": "The blank only adds HfO₂ to HfO₂, which should shift nothing, yet its vacuum step lies 0.26 ± 0.05 V from that of the stack with no layer, for an unknown cause. So the zero of these shifts is unsure by about that much, and those from the blank were mostly more negative than the measured ones.", "threshold_shift_of_all_cells_V": {"mean": -0.595, "standard_error": 0.069, "cells": 121, "mean_from_the_stack_with_no_layer": -0.328}, "r2SCAN": {"vacuum_step_hafnia_less_silica_eV": -2.151, "slab_gap_eV": 1.113, "highest_filled_state_shares": {"O": 0.93, "Si": 0.03, "Hf": 0.0, "Ce": 0.04, "Ac": 0.0}, "lowest_empty_state_shares": {"O": 0.05, "Si": 0.0, "Hf": 0.01, "Ce": 0.94, "Ac": 0.0}, "threshold_shift_V": 1.175, "largest_force_left_eV_per_angstrom": 0.162, "dopants": {"Ac": {"effective_coordination_number": 4.74, "oxygen_bond_angstrom": 2.52, "share_of_its_oxygens_on_Si": 0.62, "share_of_its_oxygens_on_Hf": 0.38}, "Ce": {"effective_coordination_number": 5.71, "oxygen_bond_angstrom": 2.257, "share_of_its_oxygens_on_Si": 0.39, "share_of_its_oxygens_on_Hf": 0.58}}, "Si_O_Si_bridges": 40, "oxygens_on_one_Si": 16, "O_O_bonds": 0}, "structure_from_the_learned_potentials": {"cell_angstrom": [10.5, 10.5, 30.0], "elements": "O O O O O O Si O Si Si Si O O O O O Si Si Si O O O O O O Si Si Si O O O Si O O O O Si O O O O Si O O O O Si Si O O Si Si O O Si O O O O O Si Si Si Si O O O Si O O O Si O O Hf O O Hf O Hf O O O Hf O Hf O O O O Hf O Hf Hf Hf Hf O O O O O O Hf O O O Hf O Hf O O O O Hf O O Hf Hf O O O Hf O O Hf O Hf O O O Hf Hf O O O Hf Hf O O O O Hf O O O Ce O Ac O O Ce O O Ce O Ac O O O Ce Ce O Ce O O O O", "tags": "10111001101101000101001001100010000101111001000010001111001111100101010121112212222122111221211121121122211112112222121221122112211122122111222111111111111111111111111", "positions_angstrom": [[8.239, 2.701, 9.999], [5.072, 6.774, 6.636], [4.024, 6.881, 10.676], [7.789, 6.522, 10.728], [4.091, 2.948, 15.492], [7.881, 7.636, 6.299], [1.552, 8.604, 6.642], [4.218, 8.954, 12.495], [3.176, 5.693, 9.92], [4.148, 9.952, 6.474], [4.686, 1.542, 16.041], [8.73, 8.775, 10.132], [2.979, 3.093, 6.543], [4.557, 4.451, 13.223], [3.766, 5.393, 8.366], [9.77, 1.144, 8.731], [4.413, 2.364, 6.775], [4.936, 7.673, 11.767], [8.202, 1.289, 9.135], [9.374, 0.435, 11.611], [1.189, 4.68, 8.125], [5.832, 3.13, 6.467], [3.429, 5.824, 15.395], [2.469, 7.542, 7.506], [9.342, 5.638, 5.578], [8.642, 0.813, 13.006], [4.6, 3.688, 11.826], [9.357, 4.074, 6.025], [6.7, 7.83, 8.491], [0.802, 9.751, 7.505], [1.595, 6.216, 9.894], [0.252, 5.694, 8.986], [4.373, 0.968, 5.927], [9.897, 6.681, 7.986], [2.63, 5.498, 6.043], [6.123, 8.488, 10.911], [3.447, 0.871, 8.928], [6.082, 3.756, 11.095], [4.895, 0.234, 15.086], [0.831, 7.61, 14.553], [3.499, 4.324, 10.771], [7.42, 2.819, 6.747], [1.883, 1.278, 8.745], [4.42, 2.991, 19.288], [0.444, 3.66, 5.937], [4.423, 2.023, 8.363], [1.805, 4.212, 6.668], [0.62, 0.262, 8.744], [10.26, 8.708, 12.38], [3.784, 10.035, 8.067], [9.432, 7.019, 6.446], [6.34, 7.835, 6.913], [9.962, 6.214, 12.522], [9.796, 5.078, 10.089], [7.353, 7.919, 9.987], [9.046, 2.514, 16.352], [8.34, 2.939, 5.339], [7.462, 1.465, 7.68], [5.637, 6.792, 12.888], [3.839, 0.396, 10.4], [10.098, 7.55, 13.486], [8.986, 5.628, 11.361], [0.736, 1.071, 14.973], [3.541, 6.37, 7.091], [8.438, 3.956, 7.423], [7.116, 0.428, 10.015], [2.795, 9.296, 5.769], [7.547, 3.159, 11.367], [5.598, 9.187, 6.349], [7.715, 10.194, 13.649], [0.24, 7.899, 5.902], [9.867, 9.509, 11.045], [7.668, 3.073, 22.643], [9.83, 1.402, 13.994], [9.778, 8.263, 19.07], [6.284, 8.363, 20.916], [7.668, 10.074, 22.644], [3.83, 1.319, 23.14], [0.462, 6.766, 18.09], [1.164, 6.568, 24.236], [7.712, 1.321, 24.6], [10.196, 6.57, 22.842], [10.195, 3.07, 22.844], [10.136, 6.838, 16.206], [2.459, 4.819, 24.612], [1.165, 3.068, 24.236], [3.468, 6.797, 18.97], [1.001, 5.029, 20.403], [3.538, 4.967, 20.896], [7.712, 4.821, 24.599], [6.419, 3.068, 24.23], [3.535, 8.279, 21.092], [9.082, 4.819, 23.128], [2.232, 6.618, 20.512], [4.688, 5.044, 18.872], [4.709, 0.986, 19.069], [0.018, 1.319, 24.656], [8.747, 1.36, 21.022], [1.173, 2.638, 15.209], [5.272, 1.318, 24.661], [3.767, 1.114, 17.303], [5.738, 4.737, 17.18], [1.165, 10.068, 24.236], [0.018, 4.82, 24.658], [2.418, 6.572, 22.654], [8.722, 4.763, 20.986], [7.244, 6.48, 20.587], [5.965, 6.729, 18.972], [2.545, 4.165, 16.023], [10.194, 10.068, 22.845], [3.466, 9.806, 19.059], [0.275, 0.422, 16.404], [4.943, 10.069, 22.848], [6.418, 6.568, 24.229], [2.459, 1.322, 24.613], [5.271, 8.318, 24.661], [4.866, 8.312, 19.479], [9.082, 1.319, 23.128], [9.182, 8.379, 17.075], [2.417, 3.073, 22.653], [7.669, 6.572, 22.643], [7.256, 3.499, 16.859], [1.034, 8.368, 20.18], [2.46, 8.321, 24.61], [3.831, 8.318, 23.139], [8.846, 8.426, 20.965], [7.515, 10.121, 20.513], [5.272, 4.818, 24.661], [7.711, 8.32, 24.598], [2.86, 4.405, 17.948], [2.193, 10.04, 20.564], [7.418, 3.008, 20.613], [0.017, 8.317, 24.658], [4.943, 3.068, 22.848], [8.855, 7.439, 14.544], [6.419, 10.067, 24.23], [9.082, 8.318, 23.128], [1.795, 0.138, 14.267], [3.536, 1.16, 20.903], [8.589, 6.664, 19.159], [4.943, 6.568, 22.847], [3.83, 4.818, 23.14], [2.417, 10.075, 22.654], [0.605, 3.158, 18.504], [6.191, 1.791, 16.763], [2.331, 3.139, 20.108], [6.218, 4.68, 20.386], [7.188, 9.315, 15.819], [8.439, 4.301, 12.122], [6.07, 9.867, 18.794], [10.011, 1.364, 18.173], [8.978, 5.229, 16.777], [8.197, 3.149, 18.741], [5.5, 0.359, 11.618], [7.548, 1.969, 12.51], [3.25, 8.885, 14.705], [6.291, 1.336, 20.407], [0.612, 9.811, 10.074], [8.86, 10.114, 18.965], [9.883, 4.89, 18.92], [5.444, 5.65, 14.733], [7.42, 4.136, 14.955], [9.609, 3.828, 14.802], [4.504, 2.099, 12.179], [5.534, 7.782, 15.542], [0.713, 5.106, 15.516], [1.072, 0.952, 19.778]]}, "structure_after_r2SCAN": {"cell_angstrom": [10.5, 10.5, 30.0], "elements": "O O O O O O Si O Si Si Si O O O O O Si Si Si O O O O O O Si Si Si O O O Si O O O O Si O O O O Si O O O O Si Si O O Si Si O O Si O O O O O Si Si Si Si O O O Si O O O Si O O Hf O O Hf O Hf O O O Hf O Hf O O O O Hf O Hf Hf Hf Hf O O O O O O Hf O O O Hf O Hf O O O O Hf O O Hf Hf O O O Hf O O Hf O Hf O O O Hf Hf O O O Hf Hf O O O O Hf O O O Ce O Ac O O Ce O O Ce O Ac O O O Ce Ce O Ce O O O O", "tags": "10111001101101000101001001100010000101111001000010001111001111100101010121112212222122111221211121121122211112112222121221122112211122122111222111111111111111111111111", "positions_angstrom": [[8.177, 2.744, 9.951], [5.072, 6.774, 6.636], [4.017, 6.826, 10.631], [7.756, 6.549, 10.663], [3.474, 2.959, 15.106], [7.881, 7.636, 6.299], [1.552, 8.604, 6.642], [4.07, 8.913, 12.372], [3.119, 5.687, 9.876], [4.148, 9.952, 6.474], [4.041, 1.511, 15.488], [8.7, 8.813, 10.055], [2.979, 3.093, 6.543], [4.335, 4.632, 13.044], [3.766, 5.393, 8.366], [9.77, 1.144, 8.731], [4.413, 2.364, 6.775], [4.89, 7.695, 11.679], [8.202, 1.289, 9.135], [9.27, 0.492, 11.531], [1.189, 4.68, 8.125], [5.832, 3.13, 6.467], [2.955, 5.989, 15.005], [2.469, 7.542, 7.506], [9.342, 5.638, 5.578], [8.372, 0.815, 12.832], [4.475, 3.751, 11.724], [9.357, 4.074, 6.025], [6.7, 7.83, 8.491], [0.802, 9.751, 7.505], [1.556, 6.257, 9.879], [0.252, 5.694, 8.986], [4.373, 0.968, 5.927], [9.897, 6.681, 7.986], [2.63, 5.498, 6.043], [6.075, 8.532, 10.864], [3.447, 0.871, 8.928], [5.962, 3.87, 10.992], [4.597, 0.407, 14.437], [0.481, 7.71, 14.544], [3.337, 4.277, 10.664], [7.42, 2.819, 6.747], [1.883, 1.278, 8.745], [3.409, 2.989, 18.717], [0.444, 3.66, 5.937], [4.423, 2.023, 8.363], [1.805, 4.212, 6.668], [0.62, 0.262, 8.744], [10.054, 8.77, 12.371], [3.784, 10.035, 8.067], [9.432, 7.019, 6.446], [6.34, 7.835, 6.913], [9.995, 6.257, 12.304], [9.76, 5.02, 10.021], [7.319, 7.965, 9.97], [8.232, 2.39, 16.089], [8.34, 2.939, 5.339], [7.462, 1.465, 7.68], [5.663, 6.886, 12.814], [3.781, 0.413, 10.414], [9.883, 7.509, 13.346], [8.944, 5.634, 11.251], [0.271, 1.127, 14.907], [3.541, 6.37, 7.091], [8.438, 3.956, 7.423], [7.096, 0.46, 10.023], [2.795, 9.296, 5.769], [7.404, 3.228, 11.258], [5.598, 9.187, 6.349], [7.361, 10.208, 13.376], [0.24, 7.899, 5.902], [9.792, 9.559, 10.997], [6.666, 3.152, 22.224], [9.41, 1.412, 13.929], [8.889, 8.32, 18.747], [5.325, 8.439, 20.499], [6.665, 10.153, 22.224], [2.827, 1.398, 22.721], [-0.242, 6.777, 18.052], [0.162, 6.647, 23.816], [6.71, 1.4, 24.181], [9.194, 6.649, 22.422], [9.193, 3.149, 22.424], [9.679, 6.846, 15.986], [1.457, 4.898, 24.192], [0.162, 3.147, 23.817], [2.552, 6.904, 18.491], [0.088, 5.053, 20.152], [2.614, 5.052, 20.404], [6.709, 4.899, 24.179], [5.417, 3.146, 23.811], [2.577, 8.334, 20.646], [8.079, 4.898, 22.708], [1.236, 6.714, 19.969], [3.768, 5.106, 18.434], [3.828, 1.032, 18.433], [-0.984, 1.397, 24.237], [7.772, 1.406, 20.589], [0.599, 2.715, 15.135], [4.27, 1.396, 24.242], [3.063, 0.758, 16.552], [5.04, 4.726, 16.89], [0.163, 10.146, 23.817], [-0.985, 4.899, 24.238], [1.416, 6.651, 22.235], [7.735, 4.855, 20.596], [6.307, 6.547, 20.156], [5.031, 6.78, 18.585], [1.994, 4.312, 15.505], [9.192, 10.147, 22.425], [2.566, 9.928, 18.642], [-0.278, 0.494, 16.316], [3.94, 10.147, 22.429], [5.416, 6.646, 23.81], [1.457, 1.401, 24.193], [4.269, 8.396, 24.242], [3.937, 8.379, 19.052], [8.08, 1.398, 22.709], [8.643, 8.399, 16.718], [1.414, 3.152, 22.234], [6.667, 6.651, 22.224], [6.472, 3.404, 16.543], [0.082, 8.516, 19.894], [1.457, 8.4, 24.19], [2.829, 8.397, 22.719], [7.86, 8.493, 20.559], [6.543, 10.183, 20.072], [4.269, 4.897, 24.242], [6.709, 8.399, 24.178], [2.033, 4.569, 17.408], [1.321, 10.128, 20.181], [6.426, 3.058, 20.208], [-0.985, 8.396, 24.239], [3.94, 3.147, 22.429], [8.569, 7.183, 14.249], [5.416, 10.146, 23.811], [8.08, 8.397, 22.708], [1.352, 0.255, 14.172], [2.606, 1.27, 20.516], [7.674, 6.735, 18.729], [3.941, 6.646, 22.427], [2.827, 4.897, 22.72], [1.414, 10.153, 22.234], [-0.229, 3.222, 18.27], [5.355, 1.732, 16.581], [1.432, 3.175, 19.808], [5.267, 4.709, 19.957], [6.627, 9.601, 15.695], [8.326, 4.351, 12.053], [5.18, 9.884, 18.338], [9.166, 1.42, 17.923], [8.506, 5.211, 16.475], [7.365, 3.195, 18.408], [5.369, 0.36, 11.721], [7.365, 2.061, 12.42], [2.811, 8.933, 14.497], [5.331, 1.407, 19.869], [0.593, 9.836, 10.097], [7.878, 10.127, 18.49], [9.001, 4.93, 18.67], [5.079, 5.869, 14.599], [6.808, 4.161, 14.74], [9.005, 3.832, 14.585], [4.428, 2.195, 12.137], [5.003, 8.005, 15.444], [0.131, 5.161, 15.039], [0.128, 1.036, 19.531]]}, "run_times": ["melt and quench of 2 cells with the learned potential PET-MAD, 64 runs (167 atoms): 2,176 to 5,663 s each on 4 vCPUs (AMD EPYC, Intel Xeon).", "r²SCAN relaxation, 126 runs (167 atoms): 623 to 8,731 s each on 16 vCPUs (AMD EPYC, Intel Xeon).", "HSE06 single point, 4 runs (167 atoms): 1,169 to 1,828 s each on 16 vCPUs (AMD EPYC, Intel Xeon).", "r²SCAN relaxation, with no result as it passed its time limit: 21,604 s on 16 vCPUs (Intel Xeon)."]}